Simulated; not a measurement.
{"formula": "Mg(ClO3)2·2H2O", "space_group": "P2_1/c", "property": "orbital make-up of the electronic states", "method": {"name": "r²SCAN+rVV10, with Löwdin's projections of the states", "program": "our DFT code", "known_error": "In our tests on 61 crystals, our DFT code and VASP agreed within 0.05 eV on a centre and 1 point on a share nine times in ten, but another choice of orbitals often changes a share by 10 to 60% of itself, and typically moves a centre by 0.1 eV, or by 0.3 for an early metal's d and 0.7 for a metal's p."}, "notes": ["Our DFT code projects the states on free atoms' orbitals, made orthogonal by Löwdin's method, and our own script averages over energy, so counts and shares are approximate.", "A shell's centre is the mean energy of the middle 80% of its filled states, over all its element's atoms, and its marks are the means around their 10% and 90% points. Its count includes its share of the bonds, so a formally empty shell has one too.", "What a shell has below the lowest energy that is counted, as in the 2s bands of N, O and F, is left out, so its count can be short.", "Energies are from the valence-band top, and states are counted down to −12 eV. A shell may have gaps between its marks, so its centre is a mean and needn't be a level. Weight in a distant band can pull a mark far out, and the centre too.", "The shares of the highest filled and the lowest empty state are means over any states that are degenerate with them. Those within 0.3 eV can differ, since a flatter band nearby can outweigh that state.", "The rest of the states lies in shells that aren't named, such as most elements' outer s, or in no orbital, as between the atoms. Most metals' empty p shells aren't projected on, so their neighbours' counts and shares take in part of that weight.", "The remaining notes are on the crystal's structure and ground state.", "The gap in r²SCAN+rVV10 is typically 20 to 30% too narrow, by our tests."], "structure": {"cell": {"a": 6.223, "b": 5.328, "c": 9.78, "beta": 97.26}, "sites": [["Mg", "2a", 0, 0, 0], ["H", "4e", 0.2686, 0.1455, 0.4174], ["H", "4e", 0.3868, 0.2381, 0.0507], ["Cl", "4e", 0.2444, 0.6683, 0.2579], ["O", "4e", 0.0351, 0.6971, 0.3188], ["O", "4e", 0.1978, 0.7602, 0.6099], ["O", "4e", 0.269, 0.2078, 0.9767], ["O", "4e", 0.3939, 0.6384, 0.827]], "relaxed_in": "r²SCAN+rVV10", "starting_structure": "a calculated one from the Materials Project"}, "values": {"filled_shells": {"H 1s": {"electrons_per_atom": 0.3, "centre_eV": -6.88, "lower_mark_eV": -7.7, "upper_mark_eV": -4.2}, "Cl 3p": {"electrons_per_atom": 2.4, "centre_eV": -6.82, "lower_mark_eV": -8.8, "upper_mark_eV": -1.7}, "O 2p": {"electrons_per_atom": 4.9, "centre_eV": -3.17, "lower_mark_eV": -7.4, "upper_mark_eV": -0.5}}, "shares_within_0.3_eV_of_the_valence_band_top_percent": {"O 2p": 80, "Cl 3p": 10, "the rest": 10}, "shares_within_0.3_eV_of_the_conduction_band_bottom_percent": {"Cl 3p": 43, "O 2p": 32, "H 1s": 3, "the rest": 21}, "shares_of_the_highest_filled_state_percent": {"O 2p": 83, "Cl 3p": 8, "the rest": 9}, "shares_of_the_lowest_empty_state_percent": {"Cl 3p": 43, "O 2p": 31, "H 1s": 4, "the rest": 21}}, "ground_state": {"method": "r²SCAN+rVV10", "program": "our DFT code", "energy_above_hull_meV_per_atom": 57, "magnetic_order": "none"}, "run_times": {"this_property": ["Our DFT code, r²SCAN+rVV10 single point with density of states (30 atoms, 60 k-points, 594-point k-mesh for the density of states): 40 s on 16 vCPUs (AMD EPYC)."]}}